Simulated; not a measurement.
{"material": "amorphous Hf₅₉Al₃₆Zr₅ oxide", "nominal_atomic_percent": {"Al": 12.77, "Hf": 20.92, "O": 64.54, "Zr": 1.77}, "how_its_cells_were_made": "The learned potential PET-MAD-S 1.6 cooled 6 melts of about 99 atoms (starting temperature 4000 to 4400 K) at 89 to 98 K/ps, with its pressure corrected to DFT's, to 45% of their starting temperature, and then to 300 K in a few ps. VASP, in r²SCAN+rVV10 without spin, then relaxed each glass's atoms and volume at 0 K. Springs kept the hot anions from pairing. So fast a quench leaves more disorder than a real glass has, and the composition may really crystallise or unmix.", "cell": "Number 3 of 6. One cell's values scatter about the glass's.", "atoms_in_the_cell": {"Al": 12, "Hf": 21, "O": 64, "Zr": 2}, "structure": {"method": "A learned potential's quench, last relaxed in r²SCAN+rVV10 by our DFT code.", "cubic_cell_side_angstrom": 10.475, "positions_angstrom": {"Al": [[0.0, 4.6, 7.64], [8.57, 9.0, 3.8], [1.81, 6.47, 5.57], [6.66, 1.15, 7.66], [3.4, 9.5, 3.26], [0.3, 7.38, 7.84], [2.3, 8.11, 0.71], [5.07, 9.12, 8.71], [1.68, 5.48, 10.17], [1.98, 10.2, 8.84], [8.32, 6.07, 8.4], [1.38, 2.35, 9.96]], "Hf": [[3.85, 0.68, 0.77], [0.58, 9.77, 5.6], [0.7, 0.96, 2.85], [2.59, 3.85, 2.25], [8.27, 0.84, 1.43], [0.29, 6.66, 2.72], [5.84, 3.15, 2.34], [8.02, 8.7, 7.26], [3.56, 8.89, 6.24], [7.47, 5.79, 3.11], [1.63, 3.11, 5.36], [6.15, 8.89, 1.06], [9.9, 9.29, 10.12], [4.26, 6.61, 3.32], [3.92, 3.26, 8.6], [4.76, 2.41, 5.65], [9.84, 3.68, 1.91], [5.41, 6.05, 6.48], [5.97, 10.28, 4.39], [7.52, 3.58, 9.91], [8.46, 2.43, 5.04]], "O": [[3.04, 2.8, 6.76], [10.09, 0.05, 1.33], [4.46, 0.3, 5.65], [6.61, 1.9, 1.03], [9.28, 0.72, 6.0], [4.3, 5.34, 8.33], [0.89, 3.33, 3.39], [0.68, 3.05, 8.47], [6.04, 7.08, 2.02], [0.61, 5.1, 1.13], [9.65, 6.09, 7.1], [1.21, 0.29, 7.24], [5.56, 4.08, 6.32], [9.85, 8.55, 6.6], [4.94, 10.08, 2.32], [7.86, 2.1, 8.48], [5.44, 7.82, 9.93], [8.99, 4.47, 8.85], [7.18, 6.78, 7.17], [0.73, 7.28, 4.46], [5.15, 1.94, 7.81], [0.58, 7.91, 1.13], [2.32, 5.73, 3.02], [7.25, 3.8, 3.96], [2.63, 9.69, 0.07], [7.89, 9.55, 0.41], [2.51, 0.32, 2.42], [0.57, 0.72, 9.59], [6.46, 9.9, 7.85], [2.98, 1.59, 9.56], [5.4, 3.68, 10.02], [5.27, 10.23, 10.2], [9.04, 2.55, 0.43], [6.02, 6.17, 4.47], [3.34, 3.3, 4.22], [3.59, 6.52, 5.32], [3.23, 8.06, 2.25], [2.56, 3.96, 10.26], [2.97, 6.61, 0.08], [1.32, 4.91, 6.17], [4.64, 4.9, 2.12], [1.09, 1.24, 4.81], [9.13, 1.95, 3.09], [4.72, 8.63, 4.31], [5.6, 1.76, 3.76], [8.99, 10.16, 8.5], [8.71, 7.47, 2.99], [1.1, 2.43, 1.26], [6.84, 1.49, 5.87], [10.11, 9.82, 3.78], [0.96, 8.64, 9.0], [0.94, 5.86, 8.7], [9.46, 5.15, 3.23], [9.81, 3.23, 6.28], [7.53, 4.43, 1.51], [3.52, 9.74, 8.08], [8.97, 7.66, 9.0], [7.45, 10.07, 2.88], [3.99, 2.48, 1.69], [4.93, 7.89, 7.27], [7.49, 9.09, 5.23], [2.33, 9.38, 4.66], [6.96, 5.62, 9.57], [1.81, 7.82, 6.74]], "Zr": [[9.92, 1.4, 7.84], [5.02, 5.79, 10.16]]}}, "density": {"method": "The volume that VASP's r²SCAN+rVV10 gave after the learned potential's quench.", "known_error": "It was 4% from the measured density (root mean square) in 45 oxide glasses and dense films.", "g_per_cm3": 7.63}, "thermal_conductivity": {"method": "Calculated by the harmonic theory of Allen and Feldman, in r²SCAN+rVV10 without spin, by our plane-wave PAW DFT code. That relaxed the cell's atoms again at its volume, to 0.003 eV/Å, and found its force constants by perturbation theory, at 500 eV and Γ. They were interpolated to 4×4×4 wavevectors, with the long-ranged forces of the Born charges. A mode's diffusivity sums its couplings to the others by the heat flux, and we gave that sum's delta function a Gaussian's standard deviation of 1.3 meV, which is four spacings of the lower half of the modes. The modes have Bose–Einstein statistics, and the structure is frozen at every temperature. Anharmonicity, the long free paths of sound waves, any electrons' heat and a film's interfaces are left out.", "known_error": "It usually reads low, and it failed its check on films. For about 55 bulk oxide glasses at room temperature, it gave a median 0.8 of the measured value, and 0.65 to 1.1 for eight in ten. About a quarter of those were measured as diffusivities, which we multiplied by our own heat capacities. For 19 oxide and nitride films the median was 0.8 too, but that range was 0.5 to 1.6, and it predicted the changes between one laboratory's films no better than assuming none. In–Zn and In–Ga–Zn oxides read 0.45 to 0.75, and no oxide of Hf or Zr could be checked. Other temperatures are nearly unchecked, and the cold values can be much lower still, as Si₃N₄'s was at 100 K.", "at_300_k_w_per_m_k": 0.899, "along_x_y_and_z_at_300_k_w_per_m_k": [0.863, 0.946, 0.889], "by_temperature_w_per_m_k": {"100 K": 0.395, "150 K": 0.575, "200 K": 0.716, "250 K": 0.822, "300 K": 0.899, "400 K": 0.998, "500 K": 1.05, "600 K": 1.09}}, "dielectric_response": {"method": "Perturbation theory in r²SCAN+rVV10 by our DFT code, on a shifted 2×2×2 mesh, with the ions' part from the harmonic modes at Γ. One soft mode can dominate that part in a cell.", "known_error": "These weren't themselves checked against measurements. In 356 oxide cells both constants were a median 2% above those of a method in VASP, whose static constant erred by about 25% against measured oxides. That one was 1.6 to 1.8 times too high for five of nine films with much La or Zr, and only 0.4 to 0.6 of the four highest measured constants, those of Nb₂O₅, SrTa₂O₆, LaLuO₃ and a bismuth borate.", "electronic_dielectric_constant": 4.0, "static_dielectric_constant": 17.8, "mean_born_charges_e": {"Al": 3.04, "Hf": 4.87, "O": -2.32, "Zr": 4.86}}, "run_times": ["r²SCAN+rVV10 relaxation, perturbation theory with a field and Allen–Feldman sums in our DFT code (99 atoms): 646 s on 16 vCPUs (AMD EPYC)."]}